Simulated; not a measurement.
{"formula": "Cs4KMn3Br12", "space_group": "Im-3m", "property": "orbital make-up of the electronic states", "method": {"name": "r²SCAN+U+rVV10 (U = 1.7 eV on Mn), with Löwdin's projections of the states", "program": "our DFT code", "known_error": "In our tests on eleven compounds of Cr to Ni, VASP's U, which acts on other orbitals than our DFT code's, gave the d states 1 to 9 points more of the valence edge, in one made the lowest empty state another band's, and moved the d states' centre up by up to 0.4 eV and the anion's p down by up to 0.6 in the five where those were compared, while another choice of orbitals often changes a share by 10 to 60% of itself."}, "notes": ["Our DFT code projects the states on free atoms' orbitals, made orthogonal by Löwdin's method, and our own script averages over energy, so counts and shares are approximate.", "A shell's centre is the mean energy of the middle 80% of its filled states, over all its element's atoms, and its marks are the means around their 10% and 90% points. Its count includes its share of the bonds, so a formally empty shell has one too.", "Energies are from the Fermi level, and states are counted down to −12 eV, or −17 for Cs 5p, K 3p and Br 4p. A shell may have gaps between its marks, so its centre is a mean and needn't be a level. Weight in a distant band can pull a mark far out, and the centre too.", "The U lowers the filled states of the shell that it acts on and raises the empty ones, so these figures depend on its size.", "Densities of states are of both spins, and are converged to about 5%, except beside narrow peaks and in dips. Those at the Fermi level are averaged over about 0.1 eV, so beside a steep edge they take in its tail.", "The empty d shells of Cs and K aren't projected on, though those of Ca, Sr and Ba are. So the other atoms' figures take in part of that weight, and can read up to about a fifth higher than they would beside one of those three.", "The rest of the states lies in shells that aren't named, such as most elements' outer s, or in no orbital, as between the atoms. Most metals' empty p shells aren't projected on, so their neighbours' counts and shares take in part of that weight.", "These states are calculated without spin–orbit coupling, which would split Br 4p and Cs 5p.", "The remaining notes are on the crystal's structure and ground state.", "r²SCAN+U+rVV10 can choose the wrong magnetic order, or give one to a crystal that really has none."], "caution": "The crystal's structure or ground state is in some doubt; see the notes after the results.", "values": {"filled_shells": {"Cs 5p": {"electrons_per_atom": 6.0, "centre_eV": -7.16, "lower_mark_eV": -7.2, "upper_mark_eV": -7.1}, "K 3p": {"electrons_per_atom": 6.0, "centre_eV": -12.5, "lower_mark_eV": -13.0, "upper_mark_eV": -12.5}, "Mn 3d": {"electrons_per_atom": 5.2, "centre_eV": -3.86, "lower_mark_eV": -4.6, "upper_mark_eV": -1.7}, "Br 4p": {"electrons_per_atom": 5.6, "centre_eV": -1.89, "lower_mark_eV": -3.7, "upper_mark_eV": -0.9}}, "states_at_the_fermi_level_per_eV_per_atom": 0.32, "mean_states_per_eV_per_atom_in_ranges_from_the_fermi_level": {"−1.5 to 0 eV": 0.93, "−0.3 to 0 eV": 0.21, "0 to 0.3 eV": 0.17, "0 to 1.5 eV": 0.033}, "shares_at_the_fermi_level_percent": {"Br 4p": 73, "Mn 3d": 25, "the rest": 2}, "states_at_the_fermi_level_per_eV_per_atom_of_its_element": {"Mn 3d": 0.53, "Br 4p": 0.39}}, "structure": {"cell": {"a": 10.975}, "sites": [["Cs", "8c", 0.25, 0.25, 0.25], ["K", "2a", 0, 0, 0], ["Mn", "6b", 0, 0.5, 0.5], ["Br", "12d", 0.25, 0, 0.5], ["Br", "12e", 0.2726, 0, 0]], "relaxed_in": "r²SCAN+U+rVV10 (U = 1.7 eV on Mn)", "starting_structure": "a calculated one from the Alexandria database"}, "ground_state": {"method": "r²SCAN+U+rVV10", "program": "our DFT code", "energy_above_hull_meV_per_atom": 36, "magnetic_order": "ferromagnetic"}, "notes_on_the_results": {"notes": ["Within 1.5 eV of the Fermi level the density of states, per eV and atom and averaged over about 0.1 eV, is highest (2.07) at −1.20 eV. It stays above half of that from −1.93 to −0.73 eV, which reaches beyond those 1.5 eV. Within 1.5 eV of the Fermi level it is lowest (0.000) at the upper end of that range.", "The remaining notes are on the crystal's structure and ground state.", "The electrons with a U may settle in several states, and this is the lowest that a search found in this cell.", "The ground state's Fermi level lies about 0.1 eV below a gap of about 3.2 eV, with 1 hole between them for every 20 atoms. A functional without exact exchange, or a high symmetry, can spread out a carrier that the real crystal traps.", "The crystal comes out as a metal with its U, which suits insulators: a U favours moments, and an order of charges or orbitals that would open a gap can be missed."]}, "run_times": {"this_property": ["Our DFT code, r²SCAN+U+rVV10 single point with density of states (20 atoms, 5×5×5 k-mesh, 9×9×9 k-mesh for the density of states, spin-polarised): 88 s on 16 vCPUs (Intel Xeon)."]}}